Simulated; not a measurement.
{"formula": "ZrBi", "space_group": "Cmcm", "property": "orbital make-up of the electronic states", "method": {"name": "r²SCAN, with Löwdin's projections of the states", "program": "our DFT code", "known_error": "In our tests on 61 crystals, our DFT code and VASP agreed within 0.05 eV on a centre and 1 point on a share nine times in ten, but another choice of orbitals often changes a share by 10 to 60% of itself, and typically moves a centre by 0.1 eV, or by 0.3 for an early metal's d and 0.7 for a metal's p."}, "notes": ["Our DFT code projects the states on free atoms' orbitals, made orthogonal by Löwdin's method, and our own script averages over energy, so counts and shares are approximate.", "A shell's centre is the mean energy of the middle 80% of its filled states, over all its element's atoms, and its marks are the means around their 10% and 90% points. Its count includes its share of the bonds, so a formally empty shell has one too.", "Energies are from the Fermi level, and states are counted down to −17 eV. A shell may have gaps between its marks, so its centre is a mean and needn't be a level. Weight in a distant band can pull a mark far out, and the centre too.", "Densities of states are of both spins, and are converged to about 5%, except beside narrow peaks and in dips. Those at the Fermi level are averaged over about 0.1 eV, so beside a steep edge they take in its tail.", "The rest of the states lies in shells that aren't named, such as most elements' outer s, or in no orbital, as between the atoms. Most metals' empty p shells aren't projected on, so their neighbours' counts and shares take in part of that weight.", "These states are calculated without spin–orbit coupling, which would split Bi 6p."], "values": {"filled_shells": {"Zr 4d": {"electrons_per_atom": 3.1, "centre_eV": -1.58, "lower_mark_eV": -5.5, "upper_mark_eV": -0.2}, "Bi 6s": {"electrons_per_atom": 1.7, "centre_eV": -11.05, "lower_mark_eV": -12.1, "upper_mark_eV": -8.2}, "Bi 6p": {"electrons_per_atom": 3.5, "centre_eV": -2.78, "lower_mark_eV": -4.6, "upper_mark_eV": -1.0}}, "states_at_the_fermi_level_per_eV_per_atom": 0.62, "mean_states_per_eV_per_atom_in_ranges_from_the_fermi_level": {"−1.5 to 0 eV": 0.84, "−0.3 to 0 eV": 0.85, "0 to 0.3 eV": 0.38, "0 to 1.5 eV": 0.49}, "shares_at_the_fermi_level_percent": {"Zr 4d": 81, "Bi 6p": 14, "Bi 6s": 1, "the rest": 4}, "states_at_the_fermi_level_per_eV_per_atom_of_its_element": {"Zr 4d": 1.02, "Bi 6s": 0.01, "Bi 6p": 0.17}}, "structure": {"cell": {"a": 3.883, "b": 10.844, "c": 14.461}, "sites": [["Zr", "4c", 0, 0.1122, 0.25], ["Zr", "8f", 0, 0.4287, 0.109], ["Bi", "4c", 0, 0.8261, 0.25], ["Bi", "8f", 0, 0.141, 0.0499]], "relaxed_in": "r²SCAN", "starting_structure": "a measured one from the Crystallography Open Database"}, "ground_state": {"method": "r²SCAN", "program": "our DFT code", "energy_above_hull_meV_per_atom": 0, "magnetic_order": "none"}, "notes_on_the_results": {"notes": ["Within 1.5 eV of the Fermi level the density of states, per eV and atom and averaged over about 0.1 eV, is highest (1.12) at −0.50 eV. It stays above half of that from −2.63 to +0.03 eV. Within 1.5 eV of the Fermi level it is lowest (0.16) at +0.60 eV."]}, "run_times": {"this_property": ["Our DFT code, r²SCAN single point with density of states (12 atoms, 300 k-points, 1,620-point k-mesh for the density of states): 44 s on 16 vCPUs (AMD EPYC)."]}}